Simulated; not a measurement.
{"formula": "Ti3Al", "space_group": "Pm-3m", "property": "relaxed structure and formation energy", "method": {"name": "r²SCAN", "program": "dft", "known_error": "On alloys and other crystals with few anions or none in our tests, it missed measured formation enthalpies by 0.05 eV per atom and volumes by 1.5% on average. Its competing phases and elements may have used one too. Put on one zero, their energies agreed within 0.13 meV per atom in nine of ten, but about one magnetic run in fifty ended in another state."}, "notes": ["A learned potential took the relaxation's first steps, and DFT finished it. No distortion of lower symmetry was looked for, except any that an order of spins or orbitals brings, so the crystal may be unstable against one.", "The hull is built from a list of measured and predicted phases of these elements, in the same method. Most of those were relaxed by a learned potential and then loosely by DFT, which in a few left the potential's cell as it was.", "In our tests the cohesive energies of 22 transition metals missed by 0.4 eV per atom on average, and a compound carries its elements' errors in proportion.", "The states at the Fermi level are averaged over about 0.1 eV.", "The formation energy is relative to ω-Ti (lower in r²SCAN than its usual form) and fcc Al."], "caution": "Some of these results are doubtful; see the notes after them.", "values": {"formation_energy_eV_per_atom": -0.268, "energy_above_hull_meV_per_atom": 28, "cohesive_energy_eV_per_atom": 4.68, "band_gap_eV": 0.0, "states_at_fermi_level_per_eV_per_atom": 0.95, "unenhanced_sommerfeld_coefficient_mJ_per_K2_per_mol_of_atoms": 2.24, "density_g_per_cm3": 4.27, "volume_Å3_per_atom": 16.59, "magnetic_order": "antiferromagnetic", "kind_of_order_is_decided_in_this_method": true, "net_moment_μB_per_formula_unit": 0.0, "dimensions_of_bonding": 3, "is_polar": false, "nearest_neighbours_Å": {"Ti–Al": 2.86, "Ti–Ti": 2.86}, "neighbours": {"Ti": "8 Ti at 2.86 Å and 4 Al at 2.86 Å [cuboctahedron]", "Al": "12 Ti at 2.86 Å [cuboctahedron]"}, "lowest_mixture_of_other_formulas": [{"formula": "Ti2Al", "space_group": "P6_3/mmc", "share_of_atoms": 0.75, "formation_energy_eV_per_atom": -0.34, "structure_is_by_analogy": true}, {"formula": "Ti", "share_of_atoms": 0.25}], "energy_above_that_mixture_meV_per_atom": -13}, "measured": ["Measured on Ti3Al (P63/mmc): band gap 0 eV (metallic, no gap).", "Measured on Ti3Al (P63/mmc): density 4.2 g/cm³.", "Measured on Ti3Al (DO19, P63/mmc): density 4.23 g/cm³.", "Measured on Ti3Al (α2, DO19, P63/mmc): density 4.3 g/cm³.", "Measured on Ti3Al (P63/mmc): formation enthalpy -23.5 kcal/mol (298 K).", "Measured on AlTi3 (ε): formation enthalpy -110 kJ/mol.", "Measured on Ti3Al (P63/mmc): volume 16.72 Å³/atom (300 K, diffraction)."], "structure": {"cell": {"a": 4.048}, "sites": [["Ti", "3c", 0, 0.5, 0.5], ["Al", "1a", 0, 0, 0]], "relaxed_in": "r²SCAN", "before_relaxation": {"source": "a calculated one from the Alexandria database", "space_group": "Pm-3m", "cell": {"a": 4.044}, "sites": [["Ti", "3c", 0, 0.5, 0.5], ["Al", "1a", 0, 0, 0]]}}, "notes_on_the_results": {"notes": ["The crystal lies 28 meV per atom above another structure of this formula, one from the Materials Project in space group P6_3/mmc. That structure has a formation energy of −0.296 eV per atom and 16.6 Å³ per atom, and is listed with 8 atoms in its primitive cell. On its own mesh of k-points, that structure's gap is zero in r²SCAN. The Materials Project or the COD lists a sample in that space group.", "The relaxed crystal is itself among the listed phases, one built by analogy with a form of Ti₃In.", "DFT often gives a metal weak moments that the real one lacks, so this one's may not be real.", "In its magnetic order, a distortion strains the crystal by up to 0.4%, which is averaged out in the structure that is given."]}, "run_times": {"relaxation_and_ground_state": ["The learned potential PET-MAD, first guess at the structure, which DFT may not use (4 atoms): 15 s on 4 vCPUs (AMD EPYC).", "r²SCAN single point, 9 runs: from 3 s (4 atoms, 500 k-points, light settings) to 9 s (8 atoms, 216 k-points, spin-polarised, light settings) on 4 vCPUs, summing to 55 s.", "r²SCAN single point (8 atoms, 1,728 k-points, spin-polarised): 19 s on 16 vCPUs (Intel Xeon).", "r²SCAN relaxation, 3 runs (4 atoms, 5 steps): from 6 s (9×9×9 k-mesh) to 11 s (3,456 k-points) on 4 vCPUs (Intel Xeon), summing to 26 s.", "r²SCAN relaxation (8 atoms, 1,728 k-points, spin-polarised, 5 steps): 28 s on 16 vCPUs (AMD EPYC).", "r²SCAN single point with band energies (8 atoms, 1,728 k-points, bands at 160 k-points, spin-polarised): 13 s on 16 vCPUs (AMD EPYC).", "Together these used 22 vCPU-minutes."]}}